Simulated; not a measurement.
{"property": "adsorption energy", "adsorbate": "SiF4", "adsorbate_name": "silicon tetrafluoride", "adsorbate_formula": "F4Si", "surface": "bare rutile SnO₂(110)", "series": ["Adsorption of the compounds SiX4 on bare rutile SnO₂(110), changing the ligands", "Adsorption of SiF4 on bare oxides, changing the oxide", "Adsorption of SiF4 on rutile SnO₂(110), changing how the surface is ended"], "definition": "The energy of the slab with one adsorbate, less those of the relaxed clean slab and the free adsorbate, so that a negative one means binding. It has no zero-point, thermal or spin–orbit term.", "method": "Plane-wave PAW DFT, with a dipole correction and Gaussian smearing of 0.01 eV, extrapolated to none. r²SCAN+rVV10 relaxed the slabs at a cutoff of 570 eV with the Γ point. rev-vdW-DF2, RPBE-D3, HSE06-D3 and ωB97M-V are self-consistent single points on those structures, at 510 eV (570 for ωB97M-V). D3 is the dftd3 library's, with zero damping for RPBE and Becke–Johnson damping for HSE06. The free adsorbate is in a box, at Γ. The DFT code's cutoffs are the middle of a smooth edge, and its single points have its search for lower electronic states. The slab's runs have no spin, and that with the adsorbate was tested for a magnetic state.", "slab": "The slab was cut from the bulk crystal, with 4 trilayers, of which the lowest 2 are held. Its back is bare and relaxed. Its cell has 96 O and 48 Sn, and one adsorbate on one side, which is 0.78 per nm².", "search": "The learned potential PET-MAD with D3 and another learned potential proposed poses from 208 starts and 48 further moves. DFT took a few steps in 12 trials, and went on to relax 6. The search was for the whole molecule, and didn't look for its reactions, whose products may lie much lower. Starts were put in contact, so a barrier may lie between the gas and a structure here.", "known_errors": "Against 25 measured energies of small molecules on bare MgO, TiO₂ and ZnO, r²SCAN+rVV10 passed our check. It missed them by 0.12 eV on average (20% of their mean), always binding too strongly, and changes between like cases by 0.08 eV (23%). The other methods' errors in the energies were 9% in rev-vdW-DF2, 17% in RPBE-D3, 24% in HSE06-D3 and 19% in ωB97M-V. None of those adsorbates had F or Si, so this case counts as unchecked. In 76 adsorptions of molecules on silicon and, less often, its oxide and nitride, mostly weak ones, the mean differences from our values corrected to CCSD(T) were 8% (0.05 eV) for r²SCAN+rVV10, 10% for rev-vdW-DF2, 12% for ωB97M-V, 15% for RPBE-D3 and 17% for HSE06-D3. In 70 random cases, two searches that were at least as thorough as this one differed by over 0.05 eV in five (by up to 1.2 eV, or about 50%), and in a sixth only one of them found a minimum with the molecule whole. So a lower structure is missed in a few per cent or more. In 25 cases, 1.3 to 2 times the area moved the energy by 0.02 eV on average (1%), and 0.19 at most. In 27 cases on nine crystalline faces, a slab half as thick again moved it by 0.01 eV on average (1%) and 0.08 at most, but on rutile TiO₂(110) the thickness moved it by up to 0.3 eV (12%).", "notes": ["Binding on this face changes with the number of layers. On the bare slab, split water is bound about 0.1 eV (6%) more weakly than with five or six."], "adsorption_energy_eV": {"r²SCAN+rVV10": -0.98, "rev-vdW-DF2": -0.6, "RPBE-D3": -0.32, "HSE06-D3": -0.9, "ωB97M-V": -1.0}, "agreement": "The 5 functionals agree on the sign. They span 0.68 eV, or 69% of r²SCAN+rVV10's value.", "lower_product_from_another_start": {"about": "So in r²SCAN+rVV10 the whole adsorbate is at best metastable. The barrier to this wasn't calculated and may be high, and other products may lie lower.", "binding": "It is split into F3Si (bonded to the surface's O and Sn) and F (bonded to the surface's Sn). Within the adsorbate 1 Si–F bond opened. Within the slab 2 Sn–O bonds opened and 1 Sn–O bond formed.", "energy_from_the_same_zero_eV": {"r²SCAN+rVV10": -2.25, "rev-vdW-DF2": -1.72, "RPBE-D3": -1.5, "HSE06-D3": -2.16, "ωB97M-V": -2.34}}, "log10_of_the_desorption_rate_per_s": {"about": "Only an estimate, which takes the binding energy for the barrier. Its prefactor of 1e16 per second is assumed, and could be off by two or three powers of ten. Each 0.1 eV of error in the energy is about another, and r²SCAN+rVV10 mostly binds too strongly, so the true rate is probably higher, and may lie outside the range. A reaction may come first.", "150 °C": {"r²SCAN+rVV10": 4, "range_over_the_functionals": [4, 12]}, "300 °C": {"r²SCAN+rVV10": 7, "range_over_the_functionals": [7, 13]}}, "in_r²SCAN+rVV10": {"geometry": {"about": "A bond here is a distance within 0.4 Å of the sum of two covalent radii, or 0.3 Å with H.", "binding": "Its Si is bonded to 1 O of the surface; 1 of its F is bonded to 1 Sn of the surface.", "bonds_to_the_surface": {"adsorbate Si (which had bonds to 4 F) to surface O (which had bonds to 2 Sn)": {"ang": [1.83], "bond_index_ICOBI": [0.52]}, "adsorbate F (which had bonds to 1 Si) to surface Sn (which had bonds to 5 O)": {"ang": [2.15], "bond_index_ICOBI": [0.27]}}, "height_of_its_lowest_F_over_the_outermost_O_ang": 0.6, "its_most_changed_bonds_free_and_adsorbed_ang": {"Si–F": [[1.559, 1.751], [1.559, 1.605], [1.559, 1.585], [1.559, 1.585]]}, "largest_move_in_the_slab_but_for_H_ang": {"O": 0.29}, "shortest_distance_to_its_periodic_images_ang": 9.49}, "parts_of_the_energy_eV": {"straining_the_slab": 0.42, "straining_the_adsorbate": 2.15, "joining_the_two_in_those_shapes": -3.55}, "rVV10's_term_within_the_whole_eV": -0.29, "bader_charges_e": {"net_on_the_adsorbate's_atoms": -0.02, "at_its_closest_bonds_before_and_after": {"adsorbate Si (which had bonds to 4 F)": [3.4, 3.39], "surface O (which had bonds to 2 Sn)": [-1.22, -1.4], "adsorbate F (which had bonds to 1 Si)": [-0.85, -0.84], "surface Sn (which had bonds to 5 O)": [2.53, 2.62]}}, "dipole_of_the_free_adsorbate_debye": 0.0, "shift_of_the_vacuum_level_on_adsorption_eV": 0.72, "vibrations": {"about": "Harmonic and unscaled. The slab is fixed but for atoms bonded to the adsorbate (unless 6.5 or more times as heavy as their partner), so some modes are partly the slab's. The zero-point change is with all of it fixed. The adsorbed list has only modes with over 12% of their kinetic energy on the adsorbate, so it may lack the Si–O stretching against the surface, in which mostly the slab's lighter atom moves. Modes against the surface are rough, and those under 100 cm⁻¹ aren't listed.", "free_per_cm": [1028, 1026, 1025, 790, 381, 380, 380, 260, 259], "adsorbed_per_cm": [986, 857, 823, 675, 538, 474, 425, 415, 382, 251, 226, 208, 205, 164, 162, 138], "change_of_zero_point_energy_on_adsorption_eV": 0.02}, "other_relaxed_structures": [{"binding": "Its F is near enough to the surface's Sn for a long or partial bond.", "closest_bonds": ["adsorbate F (which had bonds to 1 Si) to surface Sn (which had bonds to 5 O), 2.52 Å"], "energy_from_the_same_zero_eV": -0.78}], "structure": {"about": "In Å, from the slab's nearest atom, with z along the outward normal.", "cell_ang": [[11.709, 0.0, 0.0], [4.018, 10.997, 0.0], [0.0, 0.0, 30.0]], "adsorbate": ["Si 0.53 -0.76 1.58", "F 1.36 -1.94 0.59", "F -1.00 -1.00 1.92", "F 1.10 -1.58 2.83", "F 1.28 0.60 1.92"], "nearest_atoms_of_the_slab": ["O 0.00 0.00 0.00", "Sn 1.72 -2.46 -1.46", "O 2.47 2.07 -0.03", "O -0.34 -2.40 -1.48", "O 2.37 -0.50 -1.48", "O -2.79 -1.61 -0.03", "O 1.14 -4.42 -1.22", "O 3.76 -2.58 -1.22", "Sn 1.19 1.18 -1.23", "Sn -1.51 -0.71 -1.23"]}}, "orbital_levels_from_the_vacuum_eV": {"about": "A thin slab's edges differ from a thick crystal's, and may be those of either face. An empty level within 1.2 eV of the vacuum is left out.", "r²SCAN+rVV10": {"clean_slab_over_the_whole_zone": {"highest_filled": -7.83, "lowest_empty": -6.4}, "free_adsorbate": {"highest_filled": -11.15}, "with_the_adsorbate_on_the_mesh": {"highest_filled": -8.54, "lowest_empty": -7.09, "shares_of_those_on_the_adsorbate": [0.0, 0.0]}}, "HSE06": {"clean_slab_over_the_whole_zone": {"highest_filled": -8.64, "lowest_empty": -6.22}, "free_adsorbate": {"highest_filled": -12.4}, "with_the_adsorbate_on_the_mesh": {"highest_filled": -9.39, "lowest_empty": -6.94, "shares_of_those_on_the_adsorbate": [0.0, 0.0]}}}, "runs_below": "They are those on the slab with its adsorbate, and any that ran out of memory. The references' had like inputs, and are left out with their warnings. The first steps were stopped after six on purpose, which the DFT code can call a failure.", "run_times": ["relaxations with a learned potential, and not DFT (149 atoms): 21 s on one shared H100.", "search for poses with the learned potential PET-MAD-S 1.6.0 and D3 (149 atoms): 1,403 s on 16 vCPUs (Intel Xeon).", "r²SCAN+rVV10 first steps from several poses in the DFT code, 4 runs (149 atoms): 191 to 382 s each on 8 vCPUs (AMD EPYC, Intel Xeon).", "r²SCAN+rVV10 relaxation, 4 runs (149 atoms): 32 to 161 s each on 8 vCPUs (AMD EPYC).", "r²SCAN+rVV10 forces at displaced structures, for vibrations, in the DFT code (149 atoms): 1,497 s on 8 vCPUs (AMD EPYC).", "run in the DFT code that needed more memory: 240 s on 8 vCPUs (Intel Xeon).", "r²SCAN+rVV10 single point (149 atoms): 309 s on 16 vCPUs (Intel Xeon).", "r²SCAN+rVV10 single point, 2 runs (149 atoms): 151 to 495 s each on 8 vCPUs (AMD EPYC, Intel Xeon).", "rev-vdW-DF2 and RPBE single points, 2 runs (149 atoms): 47 to 64 s each on 8 vCPUs (AMD EPYC).", "HSE06 single point, 2 runs (149 atoms): 599 to 604 s each on 8 vCPUs (AMD EPYC).", "ωB97M-V single point, 2 runs (149 atoms): 2,206 to 2,255 s each on 8 vCPUs (Intel Xeon)."]}